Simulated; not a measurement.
{"formula": "Y2Mo4O15", "space_group": "P2_1/c", "property": "the gap and the moments in a hybrid functional", "method": {"name": "a hybrid functional, starting from the crystal as relaxed in r²SCAN", "program": "dft", "settings": {"hybrid": "r2SCAN0"}, "run_in": "r²SCAN0", "as_run": ["The DFT code calculated the crystal as relaxed in r²SCAN, with no atom moved, in r²SCAN0, which has 25% exact exchange at every range, with the rest of exchange and correlation from r²SCAN."], "in_general": "Bands and any moments are made self-consistent in the hybrid from the ground state's magnetic order, with atoms held and without spin–orbit coupling. The less a crystal screens, the more exact exchange it needs. In our tests against 125 nonmagnetic solids' measured gaps, HSE06 was mostly nearer where PBE0 gave under 5 eV, which averaged 0.5 too wide. PBE0 was nearer above. Beyond 6.5 eV both fell short. The DFT code gives the levels and the moments, and our own scripts find the band edges among them."}, "notes": ["The DFT code calculated the crystal as relaxed in r²SCAN, with no atom moved, in r²SCAN0, which has 25% exact exchange at every range, with the rest of exchange and correlation from r²SCAN."], "values": {"band_gap_by_r²SCAN0_in_eV": 5.84}, "structure": {"cell": {"a": 6.818, "b": 9.605, "c": 10.587, "beta": 105.27}, "sites": [["Y", "4e", 0.2892, 0.0231, 0.7246], ["Mo", "4e", 0.1196, 0.0962, 0.1551], ["Mo", "4e", 0.4195, 0.7435, 0.9893], ["O", "2a", 0, 0, 0], ["O", "4e", 0.0523, 0.0292, 0.2914], ["O", "4e", 0.1108, 0.2227, 0.6461], ["O", "4e", 0.2557, 0.6352, 0.3843], ["O", "4e", 0.2814, 0.6529, 0.0821], ["O", "4e", 0.3767, 0.0567, 0.1812], ["O", "4e", 0.3802, 0.168, 0.9006], ["O", "4e", 0.4791, 0.1266, 0.6039]], "relaxed_in": "r²SCAN", "starting_structure": "a measured one from the Crystallography Open Database"}, "notes_on_the_results": {"notes": ["Band gap (r²SCAN0): 5.84 eV, indirect, from the zone-boundary point k = (0.5, 0, 0) to Γ. The least direct gap is 5.90 eV, at the zone-boundary point k = (0.5, 0, 0). r²SCAN's own gap is 3.76 eV, and its least direct gap is 3.82 eV. Here k is in the reciprocal axes of the conventional cell."]}, "run_times": {"this_calculation": ["r²SCAN0 single point with band energies (42 atoms, 12 k-points, bands at 7 k-points): 76 s on 32 vCPUs (AMD EPYC)."]}}